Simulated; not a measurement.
{"formula": "NbS2", "space_group": "R3m", "property": "relaxed structure and formation energy", "method": {"name": "r²SCAN+rVV10", "program": "dft", "known_error": "On layered crystals in our tests, it missed measured formation enthalpies by 0.08 eV per atom and volumes by 1.9% on average. Its competing phases and elements may have used one too. Put on one zero, their energies agreed within 0.13 meV per atom in nine of ten, but about one magnetic run in fifty ended in another state."}, "notes": ["A learned potential took the relaxation's first steps, and DFT finished it. No distortion of lower symmetry was looked for, except any that an order of spins or orbitals brings, so the crystal may be unstable against one.", "The hull is built from a list of measured and predicted phases of these elements, in the same method. Most of those were relaxed by a learned potential and then loosely by DFT, which in a few left the potential's cell as it was.", "In our tests the cohesive energies of 22 transition metals missed by 0.4 eV per atom on average, and a compound carries its elements' errors in proportion.", "A label such as S1 counts that element's sites, in the structure's order.", "The formation energy is relative to bcc Nb and orthorhombic S₈.", "Its gap is called direct or indirect in the zone of the magnetic cell, which is 4 times as large as the crystal's primitive cell and folds its bands.", "r²SCAN+rVV10 can choose the wrong magnetic order, or give one to a crystal that really has none."], "caution": "Some of these results are doubtful; see the notes after them.", "values": {"formation_energy_eV_per_atom": -1.224, "energy_above_hull_meV_per_atom": 0, "cohesive_energy_eV_per_atom": 5.53, "band_gap_eV": 0.2, "gap_is_direct": false, "least_direct_gap_eV": 0.32, "density_g_per_cm3": 4.4, "volume_Å3_per_atom": 19.73, "magnetic_order": "antiferromagnetic", "kind_of_order_is_decided_in_this_method": true, "net_moment_μB_per_formula_unit": 0.0, "dimensions_of_bonding": 2, "is_polar": true, "nearest_neighbours_Å": {"Nb–S": 2.48}, "neighbours": {"Nb": "6 S at 2.48 Å and 6 Nb at 3.34 Å [NbS₆ trigonal prism]", "S1": "3 Nb at 2.48 Å", "S2": "3 Nb at 2.48 Å"}, "lowest_mixture_of_other_formulas": [{"formula": "Nb25S48", "space_group": "Cm", "share_of_atoms": 0.901, "formation_energy_eV_per_atom": -1.252, "structure_is_from": "the Materials Project"}, {"formula": "NbS3", "space_group": "P2_1/m", "share_of_atoms": 0.099, "formation_energy_eV_per_atom": -0.973, "structure_is_from": "the Materials Project"}], "energy_above_that_mixture_meV_per_atom": 0}, "measured": ["Measured on NbS2 (2H, P63/mmc): band gap 0 eV (a metal, no gap).", "Measured on NbS2 (P63/mmc): band gap 0 eV (a metal, no gap).", "Measured on NbS2 (phase not stated): cohesive energy 5.68 eV per atom.", "Measured: density 4.4 g/cm³ (rhombohedral, 298 K).", "Measured on NbS2 (phase not stated): formation enthalpy -356 kJ/mol (298.15 K).", "Measured on NbS2 (phase not stated): formation enthalpy -356 kJ/mol, or -1.23 eV/atom (298.15 K)."], "structure": {"cell": {"a": 3.34, "c": 18.383}, "sites": [["Nb", "3a", 0, 0, 0], ["S", "3a", 0, 0, 0.2487], ["S", "3a", 0, 0, 0.4183]], "relaxed_in": "r²SCAN+rVV10", "before_relaxation": {"source": "a calculated one from the Materials Project", "space_group": "R3m", "cell": {"a": 3.37, "c": 19.072}, "sites": [["Nb", "3a", 0, 0, 0], ["S", "3a", 0, 0, 0.2514], ["S", "3a", 0, 0, 0.4154]]}}, "notes_on_the_results": {"notes": ["Through its 6 S, Nb shares edges with 6 Nb.", "The strongest bonds, judged by their lengths, form layers, and the shortest contact between those is S–S at 3.57 Å.", "Another structure of this formula, one from the Materials Project in space group P6_3/mmc, lies 1 meV per atom below the crystal, which counts as a tie, and its volume is about 2% smaller.", "The relaxed crystal is itself among the listed phases, one from the Materials Project, and the Materials Project or the COD lists a sample in its space group.", "In its magnetic order, a distortion shifts atoms by up to 0.01 Å, which is averaged out in the structure that is given.", "Calculated moments can open a gap as narrow as this crystal's in one that is really a metal, as r²SCAN's do in TaSe₂, though a real gap may also be wider."]}, "run_times": {"relaxation_and_ground_state": ["r²SCAN+rVV10 single point, 7 runs: from 4 s (3 atoms, 196 k-points, spin-polarised) to 38 s (12 atoms, 400 k-points, spin-polarised, light settings) on 4 vCPUs, summing to 75 s.", "r²SCAN+rVV10 single point, 6 runs (spin-polarised, light settings): from 6 s (6 atoms, 432 k-points) to 16 s (12 atoms, 216 k-points) on 16 vCPUs (AMD EPYC), summing to 61 s.", "r²SCAN+rVV10 relaxation, 2 runs (3 atoms, spin-polarised): 22 s (722 k-points, 7 steps) and 51 s (4,000 k-points, 4 steps) on 4 vCPUs (Intel Xeon).", "r²SCAN+rVV10 relaxation, 2 runs (spin-polarised): 18 s (12 atoms, 80 k-points, 7 steps) and 27 s (3 atoms, 4,800 k-points, 4 steps) on 16 vCPUs (Intel Xeon).", "r²SCAN+rVV10 relaxation (12 atoms, 1,200 k-points, spin-polarised, 2 steps): 5 s on one H100 GPU.", "r²SCAN+rVV10 single point with band energies, 3 runs (12 atoms, 1,200 k-points, spin-polarised): from 5 s (bands at 31 k-points) to 6 s (bands at 170 k-points) on one H100 GPU, summing to 16 s.", "Together these used 38 vCPU-minutes and 21 s of an H100."]}}